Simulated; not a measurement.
{"formula": "Ta4FeNi", "space_group": "P4/mcc", "property": "plasma frequency and Fermi velocity", "method": {"name": "r²SCAN", "program": "The DFT code and BoltzTraP2 26.3.1", "known_error": "In our tests on 28 metals, its plasma frequencies missed the measured ones by 13% in the median and were mostly too high, most of all in the magnets Fe and FeSn, at 1.7 and 2.6 times the measured."}, "notes": ["BoltzTraP2 interpolated the bands from 1782 irreducible k-points. The sums over the Fermi surface are at 300 K, without spin–orbit coupling. The plasma frequency is Drude's, unscreened. All electrons are taken to have one mean free path λ, which isn't calculated. Correlations that make electrons heavier are left out.", "These are the figures of the magnetic order that is given, and can change much with that order.", "The remaining notes are on the crystal's structure and ground state.", "r²SCAN puts the magnetic metals Cr, Fe and Co too low in energy beside many of their compounds, so one that has been made can seem unstable, most of all where that element is among its competing phases.", "r²SCAN can give a metal moments that are too large, or that the real one lacks, and can choose the wrong order."], "values": {"plasma_frequency_eV": 2.96, "rms_fermi_velocity_1e5_m_per_s": 2.4, "resistivity_times_mean_free_path_1e-16_ohm_m2": 15.4, "lowest_plasma_frequency_eV": 2.88, "highest_plasma_frequency_eV": 3.13, "resistivity_times_mean_free_path_along_best_axis_1e-16_ohm_m2": 14.1, "resistivity_times_mean_free_path_along_worst_axis_1e-16_ohm_m2": 16.1, "spin_polarisation_of_current_percent": 24}, "structure": {"cell": {"a": 6.179, "c": 4.892}, "sites": [["Ta", "8m", 0.1594, 0.3393, 0], ["Fe", "2a", 0, 0, 0.25], ["Ni", "2c", 0.5, 0.5, 0.25]], "relaxed_in": "r²SCAN", "starting_structure": "a calculated one from the Alexandria database"}, "ground_state": {"method": "r²SCAN", "program": "dft", "energy_above_hull_meV_per_atom": 23, "magnetic_order": "ferromagnetic"}, "notes_on_the_results": {"notes": ["The plasma frequency is 2.88 eV in the ab plane and 3.13 along c, with a root mean square of 2.96.", "The resistivity times λ is 16.1 × 10⁻¹⁶ Ω m² in the ab plane and 14.1 along c, with a harmonic mean of 15.4.", "The mean plasma frequency is 2.33 eV for the majority spin and 1.82 eV for the minority spin, which add in squares. In these sums the two spins have 0.42 and 0.49 states per eV and atom, with root-mean-square velocities of 2.78 and 2.01 × 10⁵ m/s. With one relaxation time, the current's spin polarisation is 24%, in favour of the majority spin."]}, "run_times": {"this_property": ["r²SCAN single point with band energies, 13 runs (12 atoms, 448 k-points, spin-polarised): from 14 s (bands at 54 k-points) to 57 s (bands at 320 k-points) on 16 vCPUs, summing to 7.2 min.", "BoltzTraP2, band interpolation and Boltzmann transport, 5 runs (12 atoms, 17 bands): from 4 s (54 irreducible k-points) to 25 s (1,782 irreducible k-points) on 4 vCPUs (Intel Xeon), summing to 46 s.", "Together these used 2.0 vCPU-hours."]}}